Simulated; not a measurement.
{"formula": "SrSbO2Br", "space_group": "Cmcm", "property": "Mössbauer parameters", "of": {"nucleus": "121Sb"}, "method": {"name": "r²SCAN", "program": "dft", "known_error": "In our tests its isomer shifts missed 16 measured ones by 0.5 mm/s on average, and its quadrupole couplings missed 83 measured ones of various elements, three of them Sb's, by 10% in the median."}, "notes": ["The parameters are for atoms at rest. Velocities are for the γ ray of 37.13 keV. The coupling is eQVzz, for the ground level's tabulated quadrupole moment Q of −543 mb (Stone, IAEA, INDC(NDS)-0833, 2021).", "The isomer shift is against InSb, from the density at the nucleus by a straight line that is fitted to the measured shifts of 16 sites. In our tests that line put InSb itself at +0.47 mm/s, and not at zero. How well it ranks similar crystals hasn't been tested.", "Spin–orbit coupling is left out, which can move the gradients at and beside Sb. In our tests it moved some heavy elements' by next to nothing, and Bi's in Bi₂Se₃ by over half.", "The remaining notes are on the crystal's structure and ground state.", "The gap in r²SCAN is typically 20 to 30% too narrow, by our tests."], "structure": {"cell": {"a": 5.738, "b": 12.712, "c": 5.512}, "sites": [["Sr", "4c", 0, 0.113, 0.25], ["Sb", "4c", 0, 0.4279, 0.25], ["O", "8e", 0.2769, 0, 0], ["Br", "4c", 0, 0.7559, 0.25]], "relaxed_in": "r²SCAN", "starting_structure": "a calculated one, made by putting other elements into a structure from the Materials Project or the Crystallography Open Database and relaxing it with the learned potential PET-OMat"}, "values": {"sites": {"Sb": {"isomer_shift_mm_per_s": -3.38, "quadrupole_coupling_mm_per_s": 12.47, "Vzz_1e21_V_per_m2": -28.4, "asymmetry": 0.23, "Vzz_axis": "along b"}}}, "ground_state": {"method": "r²SCAN", "program": "dft", "energy_above_hull_meV_per_atom": 0, "magnetic_order": "none"}, "notes_on_the_results": {"notes": ["By Löwdin's projections, Sb's valence shell holds 1.61 s and 1.95 p electrons, of which the p orbital along the axis of Vzz holds 0.87 electrons, and the two across it 0.54 each on average. These counts move charge from anions to cations, so they compare only between sites with like neighbours, and to about 0.03 electron. In our tests such counts followed large changes of a gradient, but not always those of about 10%. In a few test crystals an s electron was worth about −19 mm/s of shift, and a p electron +1."]}, "run_times": {"this_property": ["r²SCAN single point with electric field gradients (10 atoms, 200 k-points): 13 s on 4 vCPUs (Intel Xeon).", "r²SCAN single point (10 atoms, 200 k-points): 29 s on 4 vCPUs (Intel Xeon).", "Together these used 2.8 vCPU-minutes."]}}